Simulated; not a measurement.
{"formula": "Rb3BiF7", "space_group": "Cm", "property": "band gap", "method": {"name": "HSE06, without phonons or spin–orbit coupling, but for the values that name the coupling", "program": "dft", "known_error": "We have no test on such magnets, and in our tests on 44 magnetic insulators of 3d metals HSE06 missed the measured gap by 0.7 eV on average."}, "notes": ["Whether the gap is direct is judged in the zone of the magnetic cell, which is twice as large as the crystal's primitive cell and folds its bands.", "That is with the moments along c, and is only an estimate, since a magnet's band edges may be other states in the two methods.", "The remaining notes are on the crystal's structure and ground state.", "r²SCAN can choose the wrong magnetic order, or give one to a crystal that really has none."], "caution": "The crystal's structure or ground state is in some doubt; see the notes after the results.", "structure": {"cell": {"a": 9.292, "b": 8.77, "c": 7.034, "beta": 128.25}, "sites": [["Rb", "2a", 0, 0, 0], ["Rb", "4b", 0.0072, 0.2675, 0.5673], ["Bi", "2a", 0.5493, 0, 0.116], ["F", "2a", 0.3722, 0, 0.219], ["F", "2a", 0.6937, 0, 0.964], ["F", "2a", 0.8274, 0, 0.4901], ["F", "4b", 0.1156, 0.2658, 0.2656], ["F", "4b", 0.3629, 0.154, 0.8165]], "relaxed_in": "r²SCAN", "starting_structure": "a calculated one from the Alexandria database"}, "values": {"band_gap_eV": 1.41, "gap_type": "indirect", "least_direct_gap_eV": 1.5, "band_gap_with_spin_orbit_eV": 1.41, "sizes_of_the_largest_moments_within_atomic_spheres_μB": {"Bi": 0.16, "F": 0.11}}, "ground_state": {"method": "r²SCAN", "program": "dft", "energy_above_hull_meV_per_atom": 43, "band_gap_eV": 0.55, "band_gap_with_spin_orbit_eV": 0.55, "magnetic_order": "antiferromagnetic"}, "notes_on_the_results": {"notes": ["Spin–orbit coupling doesn't change the gap in r²SCAN on this structure, and so is taken not to change HSE06's.", "The coupling changes the ground state's gap by at most a third, and on average narrows its direct gaps by under a third of the least one, so the bands are taken not to be inverted by it.", "The remaining notes are on the crystal's structure and ground state.", "Each spin is spread over several atoms or lies between them. The spin density's absolute value adds up to 1.09 μB per formula unit, and the moments within atomic spheres, without their signs, to 0.87. The state that counts as parallel spins has a net moment of 1.00 μB per formula unit.", "By the formula's charges, its Bi has a partly filled s shell, so in the real crystal those ions may split into two valences, and have no moments. In our tests the lowest forms of BaBiO₃, SrBiO₃ and BiO₂ had two Bi sites and no moments."]}, "run_times": {"this_property": ["HSE06 single point with band energies (22 atoms, 20 k-points, bands at 7 k-points, spin-polarised): 4.2 min on 16 vCPUs (Intel Xeon)."]}}